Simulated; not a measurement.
{"formula": "Hg2Te2O7", "space_group": "C2/c", "property": "Bader charges", "method": {"name": "r²SCAN, with Bader's analysis of the density", "program": "our DFT code", "known_error": "In our tests on over 100 crystals, our DFT code's and VASP's mean charges of an element differed by 0.01 e in the median, and by about 0.3 e at most, in perchlorates, where our DFT code's match a calculation with all the electrons."}, "notes": ["Sites are numbered by element in the order of the structure's list, and are given only where an element's atoms differ by 0.05 e or more.", "A Bader charge is not an oxidation state: in a salt it's usually smaller, and in an alloy it also counts how the atoms share the space.", "Our own script averages the atoms' charges, and gives any maximum of the density on a bond between two like atoms of a non-metal or metalloid to those atoms.", "The values leave out spin–orbit coupling.", "The remaining notes are on the crystal's structure and ground state.", "The gap in r²SCAN is typically 20 to 30% too narrow, by our tests."], "values": {"mean_charges_e": {"Hg": 1.16, "Te": 2.93, "O": -1.17}, "charges_of_unlike_sites_e": {"Hg1": 1.17, "Hg2": 1.19, "Hg3": 1.16, "Hg4": 1.12, "Te1": 3.43, "Te2": 3.43, "Te3": 2.44, "O1": -1.25, "O2": -1.19, "O3": -1.14, "O4": -1.23, "O5": -1.14, "O6": -1.11, "O7": -1.12}, "mean_basin_volumes_Å3": {"Hg": 18.5, "Te": 12.4, "O": 12.7}}, "structure": {"cell": {"a": 13.029, "b": 7.443, "c": 13.462, "beta": 112.71}, "sites": [["Hg", "4c", 0.25, 0.25, 0], ["Hg", "4d", 0.25, 0.25, 0.5], ["Hg", "4e", 0, 0.2017, 0.25], ["Hg", "4e", 0, 0.7255, 0.25], ["Te", "4a", 0, 0, 0], ["Te", "4b", 0, 0.5, 0], ["Te", "8f", 0.2269, 0.4943, 0.2556], ["O", "8f", 0.0393, 0.2512, 0.545], ["O", "8f", 0.0568, 0.4416, 0.1524], ["O", "8f", 0.0672, 0.0178, 0.397], ["O", "8f", 0.1437, 0.07, 0.1046], ["O", "8f", 0.147, 0.4754, 0.0017], ["O", "8f", 0.1682, 0.295, 0.7978], ["O", "8f", 0.1907, 0.3045, 0.3302]], "relaxed_in": "r²SCAN", "starting_structure": "a measured one from the Crystallography Open Database"}, "ground_state": {"method": "r²SCAN", "program": "our DFT code", "energy_above_hull_meV_per_atom": 6, "magnetic_order": "none"}, "run_times": {"this_property": ["Our DFT code, r²SCAN single point with Bader charges (44 atoms, 64 k-points): 35 s on 16 vCPUs (AMD EPYC)."]}}